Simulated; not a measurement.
{"formula": "K3Ta2S11", "space_group": "C2/c", "property": "refractive index and optical absorption", "method": {"name": "r²SCAN+rVV10 by independent particles, moved to HSE06's gap, without excitons, local fields, phonons or spin–orbit coupling", "program": "dft", "known_error": "In our tests on 54 crystals with direct gaps over 1.2 eV, it missed the refractive index measured below the gap by 3% on average, while Abbe numbers were about a quarter too high, and absorption near the edge was often only half the measured."}, "notes": ["The onsets share the error of HSE06's gap. In our tests on 150 semiconductors to which it gave 1 to 4 eV, HSE06 missed the measured gap by 0.3 eV on average, and was up to about 1 eV too narrow in ionic ones.", "Coordinates of k are in the reciprocal axes of the conventional cell.", "The remaining notes are on the crystal's structure and ground state.", "The gap in r²SCAN+rVV10 is typically 20 to 30% too narrow, by our tests."], "values": {"refractive_index_at_long_wavelengths": 2.27, "electronic_permittivity": 5.16, "refractive_index_at_589_nm": 2.43, "refractive_index_at_589_nm_by_polarisation": {"at 21° from c": 2.37, "along b": 2.38, "at 10° from a": 2.53}, "birefringence_at_long_wavelengths": 0.111, "birefringence_at_589_nm": 0.161, "abbe_number": null, "onset_of_direct_absorption_at_1_per_μm_eV": 2.63, "onset_above_band_gap_eV": 0.03, "onset_of_direct_absorption_at_10_per_μm_eV": 3.18, "direct_absorption_at_589_nm_per_μm": 0, "efficiency_of_an_ideal_solar_cell_0.5_μm_thick_by_direct_absorption_percent": 9.8}, "structure": {"cell": {"a": 35.525, "b": 7.815, "c": 12.102, "beta": 100.4}, "sites": [["K", "8f", 0.0326, 0.1757, 0.094], ["K", "8f", 0.1174, 0.2751, 0.8296], ["K", "8f", 0.2092, 0.3466, 0.2569], ["Ta", "8f", 0.0824, 0.2021, 0.4272], ["Ta", "8f", 0.1775, 0.2151, 0.5812], ["S", "8f", 0.038, 0.4413, 0.4282], ["S", "8f", 0.0452, 0.0155, 0.8519], ["S", "8f", 0.0498, 0.3039, 0.5785], ["S", "8f", 0.1054, 0.3282, 0.269], ["S", "8f", 0.1188, 0.044, 0.5969], ["S", "8f", 0.132, 0.4527, 0.5517], ["S", "8f", 0.1405, 0.1387, 0.3543], ["S", "8f", 0.1641, 0.0952, 0.0547], ["S", "8f", 0.1838, 0.4933, 0.497], ["S", "8f", 0.2031, 0.2386, 0.7625], ["S", "8f", 0.2343, 0.1361, 0.5017]], "relaxed_in": "r²SCAN+rVV10", "starting_structure": "a measured one from the Crystallography Open Database"}, "ground_state": {"method": "r²SCAN+rVV10", "program": "dft", "energy_above_hull_meV_per_atom": 1, "magnetic_order": "none"}, "notes_on_the_results": {"notes": ["Every transition is moved up by 0.70 eV, which makes the least direct gap 2.63 eV, as in HSE06. The band gap in HSE06 is 2.60 eV, and without phonons nothing is absorbed between the two.", "The transition across r²SCAN+rVV10's least direct gap, at a point near k = (0, 0.33, 0), is weak: its Kane energy 2|p|²/m is 0.10 eV, as a mean over polarisations. The first transition at that point whose mean Kane energy is 1 eV or more lies 1.16 eV higher.", "Some polarisation reaches 1 per μm at 2.63 eV, and at 2.96 eV all of them do, a spread of 0.33 eV. The first polarisation lies at 20° from a and the last along b, 90° apart.", "Up to 10 eV, the mean ε₂, smoothed by 0.1 eV, has peaks of 5.9 at 5.2 eV and 6.4 at 7.2 eV.", "The mean index rises by 0.1990 from 656 to 486 nm, for an Abbe number of 7.2, which doesn't count, since the crystal absorbs at or near those wavelengths.", "Sunlight (AM1.5G) offers 5.0 mA/cm² above the band gap of 2.60 eV, of which a film 500 nm thick on a mirror, with no reflection at its front, absorbs 4.6. With only the radiative loss of a perfect absorber with that gap, a film's efficiency would be 9.8%."]}, "run_times": {"this_property": ["HSE06 single point with band energies (64 atoms, 6 k-points, bands at 3 k-points): 86 s on 32 vCPUs (Intel Xeon).", "r²SCAN+rVV10 single point with independent-particle optics (64 atoms, 15 k-points, 574 bands, k·p interpolation between the k-points): 88 s on 16 vCPUs (AMD EPYC).", "r²SCAN+rVV10 single point with independent-particle optics (64 atoms, 15 k-points, 1 k-point for the optics, 151 empty bands): 2.5 min on 16 vCPUs (Intel Xeon).", "Together these used 1.8 vCPU-hours."]}}